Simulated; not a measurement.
{"formula": "LiCm2HO3", "space_group": "Immm", "property": "altermagnetism and spin splitting", "method": {"name": "r²SCAN", "program": "dft", "known_error": "Its classing of a given order agreed with a second analysis for all 137 antiferromagnets in our tests, so it is as sure as the calculated order and structure."}, "notes": ["These values belong to the calculated collinear order, which may well not be the real one, and another order would have others.", "In the calculated order, spins are opposed in all of the Cm–Cm pairs at 3.39 Å and in none at 3.46 Å. The real crystal's pattern can be another.", "The values leave out spin–orbit coupling.", "The remaining notes are on the crystal's structure and ground state.", "Nearly all the compounds of Cm from which the hull is built are copies of like elements' compounds, so a missing competing phase is likelier than usual.", "The gap in r²SCAN is typically 20 to 30% too narrow, by our tests.", "With spin–orbit coupling a gap in r²SCAN is usually too narrow, so it needn't be nearer the real one than the gap without.", "r²SCAN can choose the wrong magnetic order, or give one to a crystal that really has none."], "structure": {"cell": {"a": 3.463, "b": 3.664, "c": 12.486}, "sites": [["Li", "2a", 0, 0, 0], ["Cm", "4i", 0, 0, 0.3641], ["O", "2d", 0.5, 0, 0.5], ["O", "4i", 0, 0, 0.1764], ["H", "2b", 0, 0.5, 0.5]], "relaxed_in": "r²SCAN", "starting_structure": "a calculated one, made by putting other elements into a structure from the Materials Project or the Crystallography Open Database, with its cell estimated from like compounds, by learned potentials and a fit to DFT's volumes"}, "values": {"is_altermagnet": false, "largest_spin_moment_within_a_sphere_μB": 6.38}, "ground_state": {"method": "r²SCAN", "program": "dft", "energy_above_hull_meV_per_atom": 9, "magnetic_order": "antiferromagnetic"}, "notes_on_the_results": {"notes": ["It isn't an altermagnet, since an inversion takes one spin's atoms to the other's, which makes the two spins' bands the same at every k-point. None of the orders that were searched is one."]}}